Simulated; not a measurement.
{"formula": "VFe5Rh6", "space_group": "P2/m", "property": "relaxed structure and formation energy", "method": {"name": "r²SCAN", "program": "dft", "known_error": "On magnetic metals in our tests, it missed measured formation enthalpies by 0.08 eV per atom and volumes by 2% on average. Its competing phases and elements may have used any of our builds. Put on one zero, their energies agreed within 0.13 meV per atom in nine of ten, but about one magnetic run in fifty ended in another state."}, "notes": ["A learned potential took the relaxation's first steps, and DFT finished it. No distortion of lower symmetry was looked for, except any that an order of spins or orbitals brings, so the crystal may be unstable against one.", "The hull is built from a list of measured and predicted phases of these elements, in the same method. Most of those were relaxed by a learned potential and then loosely by DFT, which in a few left the potential's cell as it was.", "In our tests the cohesive energies of 22 transition metals missed by 0.4 eV per atom on average, and a compound carries its elements' errors in proportion.", "The states at the Fermi level are averaged over about 0.1 eV.", "A label such as Fe1 counts that element's sites, in the structure's order.", "The formation energy is relative to bcc V, ferromagnetic bcc Fe and fcc Rh.", "Our list of phases has no other structure of this formula, so none was compared.", "r²SCAN puts the magnetic metals Cr, Fe and Co too low in energy beside many of their compounds, so one that has been made can seem unstable, most of all where that element is among its competing phases. In our tests, the formation energies of CoSb, Co₂P, Zr₂Co, HfCo₂, FeGe, FeSi and Cr₃Si lay about 0.1 to 0.2 eV per atom above measured ones, but those of Pt's alloys with Cr or Fe (CrPt₃, FePt, FePt₃ and Fe₃Pt) lay about as far below.", "The calculation leaves out spin–orbit coupling, which is strong on Rh, and can change or remove the moments, and with them the order and any gap.", "r²SCAN can give a metal moments that are too large, or that the real one lacks, and can choose the wrong order."], "structure": {"cell": {"a": 4.309, "b": 5.837, "c": 6.609, "beta": 103.88}, "sites": [["V", "1a", 0, 0, 0], ["Fe", "1b", 0, 0.5, 0], ["Fe", "2m", 0.3076, 0, 0.6752], ["Fe", "2n", 0.3081, 0.5, 0.6703], ["Rh", "2j", 0.5, 0.2533, 0], ["Rh", "4o", 0.196, 0.2499, 0.3414]], "relaxed_in": "r²SCAN", "before_relaxation": {"source": "a calculated one from the Alexandria database", "space_group": "P2/m", "cell": {"a": 4.503, "b": 5.45, "c": 6.519, "beta": 93.78}, "sites": [["V", "1a", 0, 0, 0], ["Fe", "1b", 0, 0.5, 0], ["Fe", "2m", 0.3374, 0, 0.6637], ["Fe", "2n", 0.3377, 0.5, 0.6674], ["Rh", "2j", 0.5, 0.2489, 0], ["Rh", "4o", 0.1614, 0.2499, 0.331]]}}, "values": {"formation_energy_eV_per_atom": -0.237, "energy_above_hull_meV_per_atom": 46, "cohesive_energy_eV_per_atom": 5.29, "band_gap_eV": 0.0, "states_at_fermi_level_per_eV_per_atom": 0.63, "unenhanced_sommerfeld_coefficient_mJ_per_K2_per_mol_of_atoms": 1.48, "density_g_per_cm3": 9.75, "volume_Å3_per_atom": 13.45, "magnetic_order": "ferrimagnetic", "kind_of_order_is_decided_in_this_method": true, "net_moment_μB_per_formula_unit": 19.68, "dimensions_of_bonding": 3, "is_polar": false, "nearest_neighbours_Å": {"Fe–Rh": 2.57, "V–Rh": 2.61}, "neighbours": {"V": "8 Rh (4 at 2.61 and 4 at 2.65 Å) and 4 Fe (2 at 2.78 and 2 at 2.92 Å)", "Fe1": "8 Rh (4 at 2.59 and 4 at 2.65 Å), 2 Fe at 2.81 Å and 2 V at 2.92 Å", "Fe2": "8 Rh (2 at 2.57, 4 at 2.59 and 2 at 2.61 Å), 1 V at 2.78 Å and 2 Fe at 2.92 Å", "Fe3": "8 Rh (2 at 2.57, 2 at 2.58 and 4 at 2.60 Å) and 3 Fe (1 at 2.81 and 2 at 2.92 Å)", "Rh1": "6 Fe (2 at 2.57, 2 at 2.58 and 2 at 2.59 Å), 2 V at 2.61 Å and 4 Rh (2 at 2.87, 1 at 2.88 and 1 at 2.96 Å)", "Rh2": "7 Fe at 2.57 to 2.65 Å, 1 V at 2.65 Å and 5 Rh at 2.87 to 2.99 Å"}, "lowest_mixture_of_other_formulas": [{"formula": "Fe5Rh3", "space_group": "Cmmm", "share_of_atoms": 0.667, "formation_energy_eV_per_atom": -0.212, "structure_is_from": "Alexandria"}, {"formula": "VRh3", "space_group": "P6_3/mmc", "share_of_atoms": 0.333, "formation_energy_eV_per_atom": -0.424, "structure_is_from": "the Materials Project"}], "energy_above_that_mixture_meV_per_atom": 46}, "notes_on_the_results": {"notes": ["The VRh₃ in the mixture lies 9 meV per atom below a measured form, which is in space group Pm-3m (COD 1523066)."]}, "run_times": {"relaxation_and_ground_state": ["The learned potential PET-OMat, first guess at the structure, which DFT may not use (12 atoms): 16 s on 4 vCPUs (AMD EPYC).", "r²SCAN single point (12 atoms, 60 k-points, spin-polarised): 60 s on 4 vCPUs (Intel Xeon).", "r²SCAN single point (12 atoms, 224 k-points, spin-polarised, light settings): 63 s on 16 vCPUs (Intel Xeon).", "r²SCAN relaxation, 5 runs (12 atoms, spin-polarised): from 25 s (270 k-points, 4 steps) to 40 s (252 k-points, 9 steps) on 16 vCPUs (AMD EPYC), summing to 2.7 min.", "r²SCAN single point (12 atoms, 192 k-points, light settings): 14 s on 4 vCPUs (AMD EPYC).", "r²SCAN single point, 53 runs (spin-polarised): from 7 s (12 atoms, 192 k-points, light settings) to 2.4 min (24 atoms, 96 k-points, light settings) on 16 vCPUs, summing to 22 min.", "r²SCAN single point with band energies, 2 runs (12 atoms, 540 k-points, bands at 208 k-points, spin-polarised): 26 to 34 s each on 16 vCPUs (AMD EPYC).", "Together these used 7.2 vCPU-hours."]}}